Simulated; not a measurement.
{"formula": "Sr2MgBiSb", "space_group": "Cmc2_1", "property": "surface energy and band edges", "of": {"face": "(0 1 0)", "termination": "Sr, with Sb at 0.62 Å beneath it as cut"}, "method": {"name": "r²SCAN+rVV10 on a slab, with HSE06 for the band edges that are marked so", "program": "dft", "known_error": "In our tests on ten faces, ionisation energies were on average 0.4 eV off in HSE06 and 0.8 in r²SCAN, and up to 1.1 and 1.7 too low (MgO), and seven faces' affinities 0.3 and 0.4 eV off on average, and up to 0.9 and 1.2; the surface energy is untested."}, "notes": ["The cut breaks 10.3 Sr–Sb (3.35 Å) bonds per nm², besides 5.2 Sr–Mg (3.84 Å) contacts, for the two new faces together.", "The slab is bare and stoichiometric. A learned potential (PET-OMat) chose its cut and starting positions, from which r²SCAN+rVV10 relaxed it, with its middle held. A reconstruction may have been missed.", "The remaining notes are on the crystal's structure and ground state.", "Without spin–orbit coupling, the gap in r²SCAN+rVV10 of a compound of Pb, Bi or Po can be far wider than the real one, as it is in PbTe and Bi₂Te₃.", "With spin–orbit coupling a gap in r²SCAN+rVV10 is usually too narrow, so it needn't be nearer the real one than the gap without."], "values": {"surface_energy_J_per_m2": 0.74, "ionisation_energy_eV": 3.25, "electron_affinity_eV": 2.11, "ionisation_energy_hse06_eV": 3.32, "electron_affinity_hse06_eV": 2.02, "gap_at_face_eV": 1.14, "tensile_surface_stress_averaged_over_directions_N_per_m": -0.3, "outer_atoms_move_out_from_slab_middle_A": {"Sr": -0.32}}, "structure": {"cell": {"a": 4.802, "b": 17.878, "c": 8.069}, "sites": [["Sr", "4a", 0, 0.0297, 0], ["Sr", "4a", 0, 0.2056, 0.3367], ["Mg", "4a", 0, 0.4046, 0.1571], ["Bi", "4a", 0, 0.4336, 0.7879], ["Sb", "4a", 0, 0.1708, 0.7431]], "relaxed_in": "r²SCAN+rVV10", "starting_structure": "a calculated one from the Open Quantum Materials Database", "slab": {"atoms": 30, "thickness_A": 26.8, "surface_cell": {"a": 4.8, "b": 8.07, "gamma": 90.0}}}, "ground_state": {"method": "r²SCAN+rVV10", "program": "dft", "energy_above_hull_meV_per_atom": 1, "magnetic_order": "none"}, "notes_on_the_results": {"notes": ["The values leave out spin–orbit coupling, which takes the crystal's gap from 1.14 to 0.75 eV, and can move both band edges."]}, "run_times": {"this_property": ["The learned potential PET-OMat, first guess at the structure, which DFT may not use (10 atoms): 8 s on 4 vCPUs (Intel Xeon).", "The learned potential PET-OMat, screening and relaxations of candidate slabs, 3 runs (at most 128 atoms): from 27 s (1 face) to 3.0 min (13 faces) on 16 vCPUs, summing to 4.2 min.", "r²SCAN+rVV10 relaxation in a fixed cell, 6 runs (cell with vacuum): from 12 s (20 atoms, 8 k-points, 4 steps) to 2.6 min (80 atoms, 6 k-points, 5 steps) on 16 vCPUs (Intel Xeon), summing to 5.3 min.", "r²SCAN+rVV10 single point, 8 runs: from 14 s (30 atoms, 4 k-points, cell with vacuum) to 2.5 min (80 atoms, 8 k-points, cell with vacuum) on 16 vCPUs (Intel Xeon), summing to 5.7 min.", "r²SCAN+rVV10 single point, 4 runs: from 16 s (10 atoms, 45 k-points) to 38 s (20 atoms, 15 k-points, cell with vacuum) on 4 vCPUs (Intel Xeon), summing to 97 s.", "r²SCAN+rVV10 single point with band energies, 3 runs (cell with vacuum): from 82 s (30 atoms, 15 k-points, bands at 22 k-points) to 4.3 min (80 atoms, 8 k-points, bands at 14 k-points) on 16 vCPUs (Intel Xeon), summing to 7.4 min.", "r²SCAN+rVV10 single point with band energies, 2 runs (10 atoms, bands at 1 k-point): 12 s (36 k-points) and 14 s (48 k-points) on 4 vCPUs (Intel Xeon).", "HSE06 single point with band energies (10 atoms, 48 k-points, bands at 2 k-points): 48 s on 16 vCPUs (AMD EPYC).", "HSE06 single point, 3 runs (cell with vacuum): from 69 s (20 atoms, 6 k-points) to 2.0 min (50 atoms, 2 k-points) on 16 vCPUs (Intel Xeon), summing to 4.5 min.", "Together these used 7.6 vCPU-hours.", "These runs were for 3 cuts of its faces together."]}}